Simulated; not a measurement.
{"formula": "Ca3VN3", "space_group": "Cmcm", "property": "refractive index and optical absorption", "method": {"name": "r²SCAN by independent particles, moved to HSE06's gap, without excitons, local fields, phonons or spin–orbit coupling", "program": "dft", "known_error": "In our tests on 54 crystals with direct gaps over 1.2 eV, it missed the refractive index measured below the gap by 3% on average, while Abbe numbers were about a quarter too high, and absorption near the edge was often only half the measured."}, "notes": ["The onsets share the error of HSE06's gap. In our tests on 150 semiconductors to which it gave 1 to 4 eV, HSE06 missed the measured gap by 0.3 eV on average, and was up to about 1 eV too narrow in ionic ones.", "Coordinates of k are in the reciprocal axes of the conventional cell."], "values": {"refractive_index_at_long_wavelengths": 2.65, "electronic_permittivity": 7.16, "refractive_index_at_589_nm": 2.9, "refractive_index_at_589_nm_by_polarisation": {"along a": 2.66, "along b": 2.52, "along c": 3.51}, "birefringence_at_long_wavelengths": 0.785, "birefringence_at_589_nm": 0.994, "abbe_number": null, "onset_of_direct_absorption_at_1_per_μm_eV": 1.89, "onset_above_band_gap_eV": 0.0, "onset_of_direct_absorption_at_10_per_μm_eV": 1.91, "direct_absorption_at_589_nm_per_μm": 37, "efficiency_of_an_ideal_solar_cell_0.5_μm_thick_by_direct_absorption_percent": 25.3}, "structure": {"cell": {"a": 8.489, "b": 10.33, "c": 5.053}, "sites": [["Ca", "4c", 0, 0.1082, 0.25], ["Ca", "8g", 0.2139, 0.3848, 0.25], ["V", "4c", 0, 0.6973, 0.25], ["N", "4c", 0, 0.8728, 0.25], ["N", "8g", 0.1928, 0.6241, 0.25]], "relaxed_in": "r²SCAN", "starting_structure": "a measured one from the Crystallography Open Database"}, "ground_state": {"method": "r²SCAN", "program": "dft", "energy_above_hull_meV_per_atom": 0, "magnetic_order": "none"}, "notes_on_the_results": {"notes": ["Every transition is moved up by 0.63 eV, which makes the least direct gap 1.89 eV, as in HSE06. That is also its band gap.", "The transition across r²SCAN's least direct gap, at a point near k = (0.02, 0.02, 0.49), is allowed: its Kane energy 2|p|²/m is 1.3 eV, as a mean over polarisations (0.00 along a, 0.01 along b and 4.0 along c). Several states lie at each end, and the Kane energy is summed over those at one end.", "Some polarisation reaches 1 per μm at 1.89 eV, and at 2.38 eV all of them do, a spread of 0.49 eV. By axis, it is first reached at 2.38 eV along a, 2.30 eV along b and 1.89 eV along c.", "Up to 9 eV, the mean ε₂, smoothed, has peaks of 13 at 2.0 eV, 9.0 at 5.6 eV and 5.6 at 7.5 eV.", "Light of 589 nm lies above the direct gap, so the index there is the real part of a complex one, which we haven't tested and which can change fast with the wavelength. The mean index doesn't rise from 656 nm to 486, where it is 4.09 and 2.27, so it has no Abbe number.", "The mean indices, the absorption, its onsets and the efficiency are from n and k averaged over the three principal polarisations, whose permittivities are the eigenvalues of the complex tensor. The electronic permittivity is the mean of those eigenvalues in the static limit, and so needn't be the mean index squared. At 589 nm the three polarisations have indices of 2.52, 2.66 and 3.51, and coefficients 4πk/λ of 0.68, 0.13 and 110 per μm. Where the polarisations differ much, a real film or powder can be far from their mean, depending on its grains' size and orientation. Strong transitions at lower photon energies push at least one polarisation's ε₁ near or below zero there. Local fields and those transitions' lifetimes would move and weaken that resonance, so the values at this wavelength are only rough.", "Sunlight (AM1.5G) offers 17.3 mA/cm² above the band gap of 1.89 eV, of which a film 500 nm thick on a mirror, with no reflection at its front, absorbs 17.3. With only the radiative loss of a perfect absorber with that gap, a film's efficiency would be 25.3%.", "The remaining notes are on the crystal's structure and ground state.", "At its size, the gap in r²SCAN is typically 20 to 40% too narrow, by our tests, and can be under half the real one."]}, "run_times": {"this_property": ["HSE06 single point with band energies (14 atoms, 64 k-points, bands at 2 k-points): 94 s on 16 vCPUs (Intel Xeon).", "r²SCAN single point with independent-particle optics, 2 runs (14 atoms, 90 k-points): 21 s (1 k-point for the optics, 59 empty bands) and 7.8 min (86 empty bands) on 4 vCPUs (Intel Xeon).", "Together these used 58 vCPU-minutes."]}}